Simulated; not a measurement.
{"formula": "PbIn2F4", "space_group": "I4/mmm", "property": "refractive index and optical absorption", "method": {"name": "r²SCAN+rVV10 by independent particles, moved to HSE06's gap, without excitons, local fields, phonons or spin–orbit coupling", "program": "dft", "known_error": "In our tests on 54 crystals with direct gaps over 1.2 eV, it missed the refractive index measured below the gap by 3% on average, while Abbe numbers were about a quarter too high, and absorption near the edge was often only half the measured."}, "notes": ["Local fields would lower the index and the absorption most for light polarised perpendicular to its layers. In our tests on four layered semiconductors, that index less the one within the layers was 0.2 to 0.6 too high, so a large birefringence may be half the real one, and a small one many times too small or of the wrong sign. If p, d or f levels of Pb form a band edge, spin–orbit coupling mixes them, which can shrink the spread between polarisations.", "The onsets share the error of HSE06's gap. In our tests on 150 semiconductors to which it gave 1 to 4 eV, HSE06 missed the measured gap by 0.3 eV on average, and was up to about 1 eV too narrow in ionic ones.", "In our tests on five halides of Tl or Pb, HSE06's gap with the coupling was 0.4 to 1.0 eV narrower than the measured one.", "Coordinates of k are in the reciprocal axes of the conventional cell."], "caution": "Some of these results are doubtful; see the notes after them.", "structure": {"cell": {"a": 4.053, "c": 15.692}, "sites": [["Pb", "2a", 0, 0, 0], ["In", "4e", 0, 0, 0.316], ["F", "8g", 0, 0.5, 0.0967]], "relaxed_in": "r²SCAN+rVV10", "starting_structure": "a calculated one from the Alexandria database"}, "values": {"refractive_index_at_long_wavelengths": 2.41, "electronic_permittivity": 5.79, "refractive_index_at_589_nm": 2.83, "refractive_index_at_589_nm_by_polarisation": {"across c": 3.07, "along c": 2.27}, "birefringence_at_long_wavelengths": 0.404, "birefringence_at_589_nm": 0.796, "abbe_number": null, "onset_of_direct_absorption_at_1_per_μm_eV": 2.59, "onset_above_band_gap_eV": 1.38, "onset_of_direct_absorption_at_10_per_μm_eV": 2.71, "direct_absorption_at_589_nm_per_μm": 0, "efficiency_of_an_ideal_solar_cell_0.5_μm_thick_by_direct_absorption_percent": 4.1}, "ground_state": {"method": "r²SCAN+rVV10", "program": "dft", "energy_above_hull_meV_per_atom": 60, "magnetic_order": "none"}, "notes_on_the_results": {"notes": ["Every transition is moved up by 0.36 eV, which makes the least direct gap 2.58 eV, as in HSE06. The band gap in HSE06 is 1.21 eV, and without phonons nothing is absorbed between the two.", "The transition across r²SCAN+rVV10's least direct gap, at the zone-boundary point k = (0.5, 0.5, 0), is allowed: its Kane energy 2|p|²/m is 5.40 eV, as a mean over polarisations (8.1 across c and 0.00 along c). That is summed over the 2 transitions within about 0.03 eV of the lowest.", "Some polarisation reaches 1 per μm at 2.58 eV, and at 3.02 eV all of them do, a spread of 0.43 eV. By axis, it is first reached at 2.58 eV across c and 3.02 eV along c.", "Up to 10 eV, the mean ε₂, smoothed by 0.1 eV, has peaks of 14 at 3.0 eV, 5.7 at 5.3 eV and 3.2 at 8.4 eV.", "The mean index rises by 0.7434 from 656 to 486 nm, for an Abbe number of 2.5, which doesn't count, since the crystal absorbs at or near those wavelengths.", "Sunlight (AM1.5G) offers 39.6 mA/cm² above the band gap of 1.21 eV, of which a film 500 nm thick on a mirror, with no reflection at its front, absorbs 5.2 by direct transitions. With only the radiative loss of a perfect absorber with that gap, a film's efficiency would be 4.1%. With so indirect a gap a real film also absorbs with a phonon's help, as silicon does, and could be far more efficient.", "Spin–orbit coupling, which is left out, narrows the least direct gap by 0.05 eV, and may move the onsets by as much.", "The remaining notes are on the crystal's structure and ground state.", "Spin–orbit coupling narrows the gap in r²SCAN+rVV10 little, if at all. In our tests on such compounds of Pb, Bi or Po, that gap was typically 20 to 30% narrower than HSE06's, which may itself be too wide."]}, "run_times": {"this_property": ["HSE06 single point with band energies (7 atoms, 147 k-points, bands at 4 k-points): 18 s on 16 vCPUs (Intel Xeon).", "r²SCAN+rVV10 single point with independent-particle optics (7 atoms, 243 k-points, 60 bands, k·p interpolation between the k-points): 13 s on 4 vCPUs (AMD EPYC).", "r²SCAN+rVV10 single point with independent-particle optics (7 atoms, 243 k-points, 1 k-point for the optics, 12 empty bands): 9 s on 4 vCPUs (AMD EPYC).", "Together these used 6.3 vCPU-minutes."]}}